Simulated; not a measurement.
{"formula": "TiTcCoSn", "space_group": "F-43m", "property": "orbital make-up of the electronic states", "method": {"name": "r²SCAN, with Löwdin's projections of the states", "program": "our DFT code", "known_error": "In our tests on 61 crystals, our DFT code and VASP agreed within 0.05 eV on a centre and 1 point on a share nine times in ten, but another choice of orbitals often changes a share by 10 to 60% of itself, and typically moves a centre by 0.1 eV, or by 0.3 for an early metal's d and 0.7 for a metal's p."}, "notes": ["Our DFT code projects the states on free atoms' orbitals, made orthogonal by Löwdin's method, and our own script averages over energy, so counts and shares are approximate.", "A shell's centre is the mean energy of the middle 80% of its filled states, over all its element's atoms, and its marks are the means around their 10% and 90% points. Its count includes its share of the bonds, so a formally empty shell has one too.", "Energies are from the valence-band top, and states are counted down to −12 eV, or −17 for Ti 3d, Sn 5s and Sn 5p. A shell may have gaps between its marks, so its centre is a mean and needn't be a level. Weight in a distant band can pull a mark far out, and the centre too.", "The shares of the highest filled and the lowest empty state are means over any states that are degenerate with them. Those within 0.3 eV can differ, since a flatter band nearby can outweigh that state.", "The rest of the states lies in shells that aren't named, such as most elements' outer s, or in no orbital, as between the atoms. Most metals' empty p shells aren't projected on, so their neighbours' counts and shares take in part of that weight.", "These states are calculated without spin–orbit coupling, which would split Sn 5p.", "The remaining notes are on the crystal's structure and ground state.", "r²SCAN puts the magnetic metals Cr, Fe and Co too low in energy beside many of their compounds, so one that has been made can seem unstable, most of all where that element is among its competing phases. r²SCAN puts grey tin, the reference for Sn, about 0.1 eV per atom too far below white tin, the metal (against the real difference in Mehl et al., arXiv:2010.07168). So a metal's formation energy can be about 0.1 eV too high for each Sn atom, as our fit to measured intermetallics also finds, with a wide scatter. That changes its energy above the hull only where elemental Sn is a competing phase.", "The ground state's two gaps alone don't show whether spin–orbit coupling has inverted the bands.", "r²SCAN can choose the wrong magnetic order, or give one to a crystal that really has none."], "caution": "The crystal's structure or ground state is in some doubt; see the notes after the results.", "values": {"filled_shells": {"Ti 3d": {"electrons_per_atom": 2.8, "centre_eV": -2.45, "lower_mark_eV": -5.0, "upper_mark_eV": -1.1}, "Tc 4d": {"electrons_per_atom": 6.5, "centre_eV": -2.36, "lower_mark_eV": -4.8, "upper_mark_eV": -1.1}, "Co 3d": {"electrons_per_atom": 8.0, "centre_eV": -2.18, "lower_mark_eV": -3.6, "upper_mark_eV": -1.1}, "Sn 5s": {"electrons_per_atom": 1.3, "centre_eV": -9.09, "lower_mark_eV": -10.1, "upper_mark_eV": -5.6}, "Sn 5p": {"electrons_per_atom": 2.9, "centre_eV": -4.37, "lower_mark_eV": -6.0, "upper_mark_eV": -2.0}}, "shares_within_0.3_eV_of_the_valence_band_top_percent": {"Ti 3d": 35, "Co 3d": 33, "Tc 4d": 21, "Sn 5p": 3, "the rest": 9}, "shares_within_0.3_eV_of_the_conduction_band_bottom_percent": {"Co 3d": 41, "Ti 3d": 29, "Tc 4d": 19, "Sn 5p": 6, "the rest": 5}, "shares_of_the_highest_filled_state_percent": {"Ti 3d": 46, "Co 3d": 26, "Tc 4d": 16, "Sn 5p": 1, "the rest": 11}, "shares_of_the_lowest_empty_state_percent": {"Co 3d": 55, "Tc 4d": 28, "Ti 3d": 15, "Sn 5p": 1, "the rest": 1}}, "structure": {"cell": {"a": 6.176}, "sites": [["Ti", "4a", 0, 0, 0], ["Tc", "4c", 0.25, 0.25, 0.25], ["Co", "4d", 0.75, 0.75, 0.75], ["Sn", "4b", 0.5, 0.5, 0.5]], "relaxed_in": "r²SCAN", "starting_structure": "a calculated one from the Open Quantum Materials Database"}, "ground_state": {"method": "r²SCAN", "program": "our DFT code", "energy_above_hull_meV_per_atom": 47, "magnetic_order": "antiferromagnetic", "kind_of_order_is_decided_in_this_method": false}, "notes_on_the_results": {"notes": ["The remaining notes are on the crystal's structure and ground state.", "The magnetic order is undecided, since the lowest states are too close to rank with confidence. Only some starts reach its moments, and DFT often gives such a metal moments that the real one lacks, so this one's may not be real.", "Calculated moments can open a gap as narrow as this crystal's in one that is really a metal, as r²SCAN's do in TaSe₂, though a real gap may also be wider."]}, "run_times": {"this_property": ["Our DFT code, r²SCAN single point with density of states (8 atoms, 10×10×10 k-mesh, 15×15×15 k-mesh for the density of states, spin-polarised): 1.8 min on 16 vCPUs (Intel Xeon)."]}}